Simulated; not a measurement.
{"formula": "Tl2Ni(H2P2O7)2·2H2O", "space_group": "P-1", "property": "lattice thermal conductivity", "of": {"temperature_K": 300}, "method": {"name": "the phonons' Boltzmann equation with three-phonon, four-phonon and isotope scattering but none by spins, and wave-like tunnelling between branches, on forces from r²SCAN+U+rVV10", "program": "The DFT code, phono3py 4.13 and FourPhonon 1.3, with our own scripts for the force constants", "known_error": "In our test of r²SCAN near 300 K on 7 crystals with such strongly damped phonons, it was typically a factor of 1.4 from the measured value, and mostly too low. None of those was a metal or a magnet, or held hydrogen."}, "notes": ["The crystal is taken as perfectly ordered, and any mixing of its elements on one kind of site, as in a solid solution, would usually lower the conductivity, and greatly if their masses differ widely.", "The conductivity is a mean over directions, for the perfect lattice as it is at 0 K, whether or not that survives to this temperature.", "The force constants were fitted to the forces in 142 randomly displaced supercells, with Born charges found by perturbation theory with PBEsol+U, on the crystal as relaxed in that, with a U of 6.2 eV on Ni.", "The forces are those of the ferromagnetic state that was calculated, at 0 K. Heat that the spins carry is left out, and so is their scattering of phonons. That scattering would lower the lattice's part, above all where the spins are disordered. In our test at 300 K, MnF₂, MnO and MnTe, and NiO and Fe₂O₃ with a U, came out at 0.7 to 1.4 times their measured conductivities, but Cr₂O₃ at 3.4 times.", "The strongest bonds set the cubic forces' share, which says little of a loosely held atom.", "The carriers' medians are weighted by the heat that each mode carries, and that of the free path needn't be the product of the other two. These medians follow whichever modes still carry the heat, so more scattering can raise them.", "Branches are counted from the lowest at each wavevector.", "The phonons' mesh has 175 wavevectors, and a listed mode's share of the heat is that of all its equivalent wavevectors together. The modes nearest Γ also stand for the longer waves that the mesh misses, so their shares, and those of the lowest frequencies, depend on the mesh. The four-phonon rates are sampled at random, so the lifetime and share of a mode that is scattered mostly that way can be far off.", "Tunnelling between branches is in the conductivity, and is left out of the shares of the heat and of the medians.", "Hydrogen's zero-point motion is large, and its effect on the force constants is left out. In our test, r²SCAN gave LiH 1.5 times its measured conductivity, and NaH 3 times a pressed pellet's.", "The heat capacity and the diffusivity too are the vibrations' alone.", "Wavevectors q are in the reciprocal axes of the conventional cell.", "The vibrations are calculated without spin–orbit coupling, which can shift them with such heavy atoms.", "The remaining notes are on the crystal's structure and ground state.", "In our tests on oxides of divalent Mn or Ni, the gap in r²SCAN with a U was mostly too narrow, by up to 1.8 eV.", "With spin–orbit coupling a gap in r²SCAN+U+rVV10 is usually too narrow, so it needn't be nearer the real one than the gap without.", "r²SCAN+U+rVV10 can choose the wrong magnetic order, or give one to a crystal that really has none."], "caution": "Some of these results are doubtful; see the notes after them.", "structure": {"cell": {"a": 6.87, "b": 7.221, "c": 7.588, "alpha": 80.85, "beta": 70.3, "gamma": 85.49}, "sites": [["Tl", "2i", 0.4102, 0.7844, 0.1981], ["Ni", "1a", 0, 0, 0], ["H", "2i", 0.1117, 0.3312, 0.803], ["H", "2i", 0.1097, 0.1931, 0.6603], ["H", "2i", 0.2406, 0.4681, 0.0513], ["H", "2i", 0.4118, 0.2279, 0.4342], ["P", "2i", 0.1488, 0.2286, 0.2713], ["P", "2i", 0.2689, 0.7027, 0.7372], ["O", "2i", 0.0406, 0.2244, 0.7886], ["O", "2i", 0.0946, 0.7324, 0.6346], ["O", "2i", 0.1842, 0.1104, 0.1162], ["O", "2i", 0.2368, 0.51, 0.8527], ["O", "2i", 0.2238, 0.1455, 0.432], ["O", "2i", 0.2496, 0.4238, 0.184], ["O", "2i", 0.2627, 0.8629, 0.8436], ["O", "2i", 0.4651, 0.7058, 0.558]], "relaxed_in": "r²SCAN+U+rVV10 (U = 2.4 eV on Ni)", "starting_structure": "a calculated one from the Materials Project"}, "values": {"conductivity_W_per_m_K": 0.92, "conductivity_by_axis_W_per_m_K": {"a": 1.1, "b": 0.85, "c": 1.0}, "principal_conductivities_W_per_m_K": [0.72, 0.83, 1.2], "isotopically_pure_conductivity_W_per_m_K": 0.92, "conductivity_in_100_nm_grains_W_per_m_K": 0.89, "conductivity_by_axis_within_one_100_nm_grain_W_per_m_K": {"a": 1.0, "b": 0.82, "c": 0.99}, "frequency_below_which_heat_is_carried_in_100_nm_grains_cm-1": {"50%": 57, "90%": 355}, "percent_of_heat_by_the_lowest_three_branches_in_100_nm_grains": 43, "lattice_thermal_diffusivity_mm2_per_s": 0.45, "isochoric_heat_capacity_MJ_per_m3_K": 2.03, "heat_carriers": {"median_free_path_nm": 1.9, "median_speed_km_per_s": 1.4, "median_lifetime_ps": 2.6, "percent_of_heat_capacity_that_carries_half_the_heat": 2.8}, "frequency_below_which_heat_is_carried_cm-1": {"50%": 40, "90%": 337}, "percent_of_heat_by_frequency_cm-1": {"0 to 50": 53, "50 to 100": 15, "100 to 150": 7, "150 to 200": 6, "200 to 250": 3, "250 to 300": 3, "300 to 350": 3, "350 to 400": 2, "400 to 450": 2, "450 to 500": 1, "over 500": 4}, "percent_of_heat_by_branch": {"1": 19, "2": 22, "3": 6, "4": 4, "5": 1, "6": 1, "7 to 93": 47}, "modes_that_carry_the_most_heat": [{"branch": 1, "at": "q = (0, 1/5, 0)", "equivalent_wavevectors": 2, "frequency_cm-1": 12, "speed_km_per_s": 2.8, "lifetime_ps": 7.9, "percent_of_heat": 4.3}, {"branch": 2, "at": "q = (1/7, 0, 0)", "equivalent_wavevectors": 2, "frequency_cm-1": 14, "speed_km_per_s": 2.0, "lifetime_ps": 22, "percent_of_heat": 4.0}, {"branch": 2, "at": "q = (1/7, 0, 1/5)", "equivalent_wavevectors": 2, "frequency_cm-1": 24, "speed_km_per_s": 2.0, "lifetime_ps": 11, "percent_of_heat": 2.5}, {"branch": 2, "at": "q = (1/7, −1/5, 0)", "equivalent_wavevectors": 2, "frequency_cm-1": 21, "speed_km_per_s": 2.2, "lifetime_ps": 8.9, "percent_of_heat": 2.2}, {"branch": 2, "at": "q = (1/7, 1/5, 0)", "equivalent_wavevectors": 2, "frequency_cm-1": 26, "speed_km_per_s": 2.1, "lifetime_ps": 9.3, "percent_of_heat": 2.1}, {"branch": 1, "at": "q = (0, 1/5, 1/5)", "equivalent_wavevectors": 2, "frequency_cm-1": 18, "speed_km_per_s": 1.9, "lifetime_ps": 9.0, "percent_of_heat": 1.9}, {"branch": 2, "at": "q = (0, 1/5, 0)", "equivalent_wavevectors": 2, "frequency_cm-1": 16, "speed_km_per_s": 1.5, "lifetime_ps": 12, "percent_of_heat": 1.9}, {"branch": 3, "at": "q = (1/7, 0, 0)", "equivalent_wavevectors": 2, "frequency_cm-1": 25, "speed_km_per_s": 2.3, "lifetime_ps": 6.5, "percent_of_heat": 1.7}], "heat_capacity_weighted_anharmonic_linewidth_percent_of_frequency": 7.7, "that_linewidth_without_four_phonon_scattering_percent": 3.5, "cubic_forces_at_classical_thermal_displacements_percent_of_harmonic": 15, "four_phonon_percent_of_heat_carrying_phonons_scattering": 27, "tunnelling_percent_of_conductivity": 56}, "ground_state": {"method": "r²SCAN+U+rVV10", "program": "dft", "energy_above_hull_meV_per_atom": 0, "magnetic_order": "ferromagnetic", "kind_of_order_is_decided_in_this_method": false}, "notes_on_the_results": {"notes": ["The direction of the lowest principal value lies 46° from b.", "The conductivity would be 23% higher without four-phonon scattering, and unchanged in the relaxation-time approximation.", "Our own correction for the longest sound waves, which phono3py's mesh samples poorly, gives 6% of the conductivity.", "The grains' walls are taken to scatter every phonon. The conductivity in grains includes 0.52 W/(m K) of tunnelling, which was calculated again with the walls' scattering added to the modes' widths. The values by axis within one grain include tunnelling.", "Tunnelling isn't calculated again for the mean values without four-phonon scattering and with one isotope of each element, but is held at 0.51 W/(m K).", "By the fitted force constants, the lowest optical mode at Γ is 32 cm⁻¹, moving the atoms mostly along a, with 97% of its kinetic energy on Tl; and the lowest mode of the waves that double the cell, at q = (0, 0, 1/2), is 17 cm⁻¹, with 53% of its kinetic energy on Tl, 27% on O and 12% on P. Under 40 cm⁻¹ the fit can be off by tens of cm⁻¹, and can hide a weak instability. A mode can be low because its atoms are heavy, so these shares needn't show which atom is held most loosely.", "At 300 K its phonons are strongly damped. Heat then also shifts their frequencies, which is left out, and can change the value by a third or more.", "The widths and the four-phonon share may be too high, and the conductivity too low, since the crystal has stiff bonds, with phonons up to 3428 cm⁻¹, and where such bonds swing, as in a molecular ion, this method can overstate four-phonon scattering.", "A separate calculation of its harmonic spectrum, by frozen waves, found no imaginary mode at its own wavevectors.", "The remaining notes are on the crystal's structure and ground state.", "The crystal's strongest bonds, judged by their lengths, formed layers before its relaxation, and now form a three-dimensional network.", "The magnetic order is undecided, since the lowest states are too close to rank with confidence.", "The gap depends on the order: in r²SCAN+U+rVV10 and on the same k-points, another state, with opposed spins and no net moment, has a gap that is 0.06 eV wider."]}, "run_times": {"this_property": ["Drawing of randomly displaced supercells: 6 s on 4 vCPUs (AMD EPYC).", "r²SCAN+U+rVV10 single point, 146 runs (spin-polarised): from 12 s (93 atoms, 2 k-points) to 77 s (155 atoms, 2×2×2 k-mesh) on 16 vCPUs, summing to 74 min.", "PBEsol+U single point (31 atoms, 36 k-points, spin-polarised): 10 s on 16 vCPUs (AMD EPYC).", "PBEsol+U relaxation, 2 runs (31 atoms, spin-polarised): 33 s (120 k-points, 2 steps) and 49 s (36 k-points, 14 steps) on 16 vCPUs (AMD EPYC).", "PBEsol+U single point with band energies, 2 runs (31 atoms, 120 k-points, spin-polarised): 32 s (bands at 52 k-points) and 52 s (bands at 127 k-points) on 16 vCPUs (AMD EPYC).", "PBEsol+U DFPT permittivity and Born charges with their ground state (31 atoms, 36 k-points, further k-points of its own for the field's response, spin-polarised): 65 s on 16 vCPUs (AMD EPYC).", "phono3py and FourPhonon, phonon Boltzmann transport with three-phonon scattering and randomly sampled four-phonon processes, after a fit of force constants to given forces (31 atoms, 175 three-phonon q-points): 28 min on 32 vCPUs (AMD EPYC).", "Together these used 36 vCPU-hours."]}}